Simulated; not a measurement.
{"formula": "BaSmCuS3", "space_group": "Cmcm", "property": "orbital make-up of the electronic states", "method": {"name": "r²SCAN, with Löwdin's projections of the states", "program": "our DFT code", "known_error": "In our tests on 61 crystals, our DFT code and VASP agreed within 0.05 eV on a centre and 1 point on a share nine times in ten, but another choice of orbitals often changes a share by 10 to 60% of itself, and typically moves a centre by 0.1 eV, or by 0.3 for an early metal's d and 0.7 for a metal's p."}, "notes": ["Our DFT code projects the states on free atoms' orbitals, made orthogonal by Löwdin's method, and our own script averages over energy, so counts and shares are approximate.", "A shell's centre is the mean energy of the middle 80% of its filled states, over all its element's atoms, and its marks are the means around their 10% and 90% points. Its count includes its share of the bonds, so a formally empty shell has one too.", "Energies are from the valence-band top, and states are counted down to −12 eV, or −17 for Ba 5p, Sm 5d and S 3p. A shell may have gaps between its marks, so its centre is a mean and needn't be a level. Weight in a distant band can pull a mark far out, and the centre too.", "The shares of the highest filled and the lowest empty state are means over any states that are degenerate with them. Those within 0.3 eV can differ, since a flatter band nearby can outweigh that state.", "The rest of the states lies in shells that aren't named, such as most elements' outer s, or in no orbital, as between the atoms. Most metals' empty p shells aren't projected on, so their neighbours' counts and shares take in part of that weight.", "The empty d shell of Ba is projected on for the shares, and not for the counts.", "The d shells of Ba and Sm are wide enough to take in part of the neighbours' states, so their weight in the filled states can be too high.", "These states are calculated without spin–orbit coupling, which would split Ba 5p.", "The remaining notes are on the crystal's structure and ground state.", "Sm is calculated as trivalent, with its 4f electrons held in the core, so their moment and levels are left out. Its PAW file is pslibrary's, regenerated with an added f projector that was set by agreement with VASP.", "Sm's empty 4f level may really lie below the conduction band, and narrow the gap.", "r²SCAN puts Cu's and Ag's filled d levels too high, so such a compound's gap is typically 0.6 to 1.1 eV too narrow, and can close."], "caution": "The crystal's structure or ground state is in some doubt; see the notes after the results.", "values": {"filled_shells": {"Ba 5p": {"electrons_per_atom": 6.0, "centre_eV": -12.79, "lower_mark_eV": -13.6, "upper_mark_eV": -11.8}, "Sm 5d": {"electrons_per_atom": 2.0, "centre_eV": null, "lower_mark_eV": null, "upper_mark_eV": -1.0}, "Cu 3d": {"electrons_per_atom": 9.7, "centre_eV": -1.69, "lower_mark_eV": -3.2, "upper_mark_eV": -0.5}, "S 3p": {"electrons_per_atom": 5.0, "centre_eV": -2.69, "lower_mark_eV": -4.2, "upper_mark_eV": -0.7}}, "shares_within_0.3_eV_of_the_valence_band_top_percent": {"S 3p": 50, "Cu 3d": 44, "Sm 5d": 2, "Ba 5d": 2, "the rest": 2}, "shares_within_0.3_eV_of_the_conduction_band_bottom_percent": {"Sm 5d": 47, "Ba 5d": 35, "S 3p": 7, "Cu 3d": 5, "the rest": 6}, "shares_of_the_highest_filled_state_percent": {"S 3p": 57, "Cu 3d": 41, "Ba 5d": 1, "the rest": 1}, "shares_of_the_lowest_empty_state_percent": {"Sm 5d": 46, "Ba 5d": 36, "Cu 3d": 7, "S 3p": 5, "the rest": 6}}, "structure": {"cell": {"a": 4.057, "b": 13.561, "c": 10.436}, "sites": [["Ba", "4c", 0, 0.2557, 0.25], ["Sm", "4a", 0, 0, 0], ["Cu", "4c", 0, 0.5317, 0.25], ["S", "4c", 0, 0.9331, 0.25], ["S", "8f", 0, 0.367, 0.5693]], "relaxed_in": "r²SCAN", "starting_structure": "a calculated one from the Open Quantum Materials Database"}, "ground_state": {"method": "r²SCAN", "program": "our DFT code", "energy_above_hull_meV_per_atom": 0, "magnetic_order_without_4f_moments": "none"}, "notes_on_the_results": {"notes": ["Part of Sm 5d lies far down, among the s bands, which pull its lower mark down to −12.0 eV, and can pull its centre too, which comes out at −3.77 eV, so neither is given as a value.", "The highest energy at which Ba 5p holds most of the states is −12.49 eV, with no empty range between that and the next filled states.", "The remaining notes are on the crystal's structure and ground state.", "Learned potentials relaxed some other structures of this formula and put them higher, and DFT didn't calculate them, so one may still be lower."]}, "run_times": {"this_property": ["Our DFT code, r²SCAN single point with density of states, 2 runs (12 atoms, 147 k-points, 1,176-point k-mesh for the density of states): 33 to 35 s each on 16 vCPUs (AMD EPYC).", "Of these, the runs added for the analysis of the shells (methods run: r²SCAN) used 8.8 vCPU-minutes.", "Of these, the runs added for the analysis of the band edges (methods run: r²SCAN) used 9.3 vCPU-minutes.", "A calculation may also rest on runs that weren't added for it."]}}